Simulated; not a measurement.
{"formula": "Co4NiPt5", "space_group": "P4/mmm", "property": "relaxed structure and formation energy", "method": {"name": "r²SCAN", "program": "our DFT code", "known_error": "On magnetic metals in our tests, it missed measured formation enthalpies by 0.08 eV per atom and volumes by 2% on average. Its competing phases and elements may have used any of our builds. Put on one zero, their energies agreed within 0.13 meV per atom in nine of ten, but about one magnetic run in fifty ended in another state."}, "notes": ["A learned potential took the relaxation's first steps, and DFT finished it. No distortion of lower symmetry was looked for, except any that an order of spins or orbitals brings, so the crystal may be unstable against one.", "The values with spin–orbit coupling rest on a further run, with no atom moved and the spins started along c. All the others leave it out. In our tests on six compounds, our DFT code and VASP differed by 0.01 eV per atom on average in the coupling's effect on the formation energy.", "The hull is built from a list of measured and predicted phases of these elements, in the same method. Most of those were relaxed by a learned potential and then loosely by DFT, which in a few left the potential's cell as it was.", "In our tests the cohesive energies of 22 transition metals missed by 0.4 eV per atom on average, and a compound carries its elements' errors in proportion.", "The states at the Fermi level are averaged over about 0.1 eV.", "A label such as Co1 counts that element's sites, in the structure's order.", "The formation energy is relative to ferromagnetic fcc Co (lower in r²SCAN than its usual form), ferromagnetic fcc Ni and fcc Pt.", "Our list of phases has no other structure of this formula, so none was compared.", "r²SCAN puts the magnetic metals Cr, Fe and Co too low in energy beside many of their compounds, so one that has been made can seem unstable, most of all where that element is among its competing phases. In our tests, the formation energies of CoSb, Co₂P, Zr₂Co, HfCo₂, FeGe, FeSi and Cr₃Si lay about 0.1 to 0.2 eV per atom above measured ones, but those of Pt's alloys with Cr or Fe (CrPt₃, FePt, FePt₃ and Fe₃Pt) lay about as far below.", "r²SCAN can give a metal moments that are too large, or that the real one lacks, and can choose the wrong order."], "structure": {"cell": {"a": 2.682, "c": 18.479}, "sites": [["Co", "2g", 0, 0, 0.1981], ["Co", "2g", 0, 0, 0.3994], ["Ni", "1a", 0, 0, 0], ["Pt", "1d", 0.5, 0.5, 0.5], ["Pt", "2h", 0.5, 0.5, 0.0993], ["Pt", "2h", 0.5, 0.5, 0.2989]], "relaxed_in": "r²SCAN", "before_relaxation": {"source": "a calculated one from the Alexandria database", "space_group": "P4/mmm", "cell": {"a": 2.71, "c": 18.423}, "sites": [["Co", "2g", 0, 0, 0.1993], ["Co", "2g", 0, 0, 0.3991], ["Ni", "1a", 0, 0, 0], ["Pt", "1d", 0.5, 0.5, 0.5], ["Pt", "2h", 0.5, 0.5, 0.1009], ["Pt", "2h", 0.5, 0.5, 0.2998]]}}, "values": {"formation_energy_eV_per_atom": -0.134, "energy_above_hull_meV_per_atom": 5, "cohesive_energy_eV_per_atom": 5.33, "band_gap_eV": 0.0, "states_at_fermi_level_per_eV_per_atom": 0.83, "unenhanced_sommerfeld_coefficient_mJ_per_K2_per_mol_of_atoms": 1.96, "density_g_per_cm3": 15.86, "volume_Å3_per_atom": 13.3, "magnetic_order": "ferromagnetic", "kind_of_order_is_decided_in_this_method": true, "net_moment_μB_per_formula_unit": 11.07, "formation_energy_with_spin_orbit_eV_per_atom": -0.124, "band_gap_with_spin_orbit_eV": 0.0, "states_at_fermi_level_with_spin_orbit_per_eV_per_atom": 0.82, "dimensions_of_bonding": 3, "is_polar": false, "nearest_neighbours_Å": {"Co–Pt": 2.63, "Ni–Pt": 2.64}, "neighbours": {"Co1": "8 Pt (4 at 2.63 and 4 at 2.66 Å) and 4 Co at 2.68 Å [cuboctahedron]", "Co2": "8 Pt (4 at 2.65 and 4 at 2.66 Å) and 4 Co at 2.68 Å [cuboctahedron]", "Ni": "8 Pt at 2.64 Å and 4 Ni at 2.68 Å [cuboctahedron]", "Pt1": "8 Co at 2.66 Å and 4 Pt at 2.68 Å [cuboctahedron]", "Pt2": "4 Co at 2.63 Å, 4 Ni at 2.64 Å and 4 Pt at 2.68 Å [cuboctahedron]", "Pt3": "8 Co (4 at 2.65 and 4 at 2.66 Å) and 4 Pt at 2.68 Å [cuboctahedron]"}, "shortest_distances_of_other_pairs_Å": {"Co–Ni": 3.66}, "lowest_mixture_of_other_formulas": [{"formula": "Co3NiPt4", "space_group": "I4/mmm", "share_of_atoms": 0.8, "formation_energy_eV_per_atom": -0.14, "structure_is_from": "Alexandria"}, {"formula": "CoPt2", "space_group": "I4/mmm", "share_of_atoms": 0.12, "formation_energy_eV_per_atom": -0.152, "structure_is_from": "Alexandria"}, {"formula": "Co3Pt", "space_group": "P6_3/mmc", "share_of_atoms": 0.08, "formation_energy_eV_per_atom": -0.117, "structure_is_from": "the Materials Project"}], "energy_above_that_mixture_meV_per_atom": 5}, "run_times": {"relaxation_and_ground_state": ["The learned potential PET-OMat, first guess at the structure, which DFT may not use (10 atoms): 8 s on 4 vCPUs (AMD EPYC).", "Our DFT code, r²SCAN single point, 19 runs: from 14 s (10 atoms, 72 k-points, spin-polarised) to 97 s (10 atoms, 676 k-points, spin-polarised) on 4 vCPUs (Intel Xeon), summing to 18 min.", "Our DFT code, r²SCAN single point, 14 runs (spin-polarised): from 12 s (20 atoms, 128 k-points, light settings) to 69 s (40 atoms, 64 k-points, light settings) on 16 vCPUs, summing to 7.2 min.", "Our DFT code, r²SCAN relaxation, 4 runs (spin-polarised): from 10 s (10 atoms, 288 k-points, 6 steps) to 60 s (20 atoms, 144 k-points, 5 steps) on 16 vCPUs, summing to 2.3 min.", "Our DFT code, r²SCAN single point with band energies (10 atoms, 676 k-points, bands at 198 k-points, spin-polarised): 48 s on 16 vCPUs (Intel Xeon).", "Our DFT code, r²SCAN single point with density of states (10 atoms, 162 k-points, 1,296-point k-mesh for the density of states, spin-polarised): 16 s on 16 vCPUs (AMD EPYC).", "Our DFT code, r²SCAN+SOC single point with density of states (10 atoms, 162 k-points, 1,296-point k-mesh for the density of states): 48 s on 16 vCPUs (Intel Xeon).", "Together these used 4.2 vCPU-hours."]}}